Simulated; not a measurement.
{"formula": "EuGaSn", "space_group": "P6_3/mmc", "property": "electric field gradients and quadrupole couplings", "method": {"name": "r²SCAN", "program": "dft", "known_error": "In our tests on 74 crystals, none a known magnet or with a U, 83 quadrupole couplings lay typically 10% from the measured ones, but small ones can be far off, and in four salts with nearly degenerate d orbitals Fe's Mössbauer splittings were mostly 1.6 to 3 times too large."}, "notes": ["The gradients are for atoms at rest. Vzz is the tensor's principal value of largest size. A coupling is the size of eQVzz/h, for the isotope's tabulated quadrupole moment Q (Stone, IAEA, INDC(NDS)-0833, 2021). A site's number counts its element's sites in the structure's order.", "Spin–orbit coupling is left out, which can move the gradients at and beside Eu and Sn. In our tests it moved some heavy elements' by next to nothing, and Bi's in Bi₂Se₃ by over half.", "We haven't compared a gradient at Eu with measurement, so the known error doesn't cover it.", "The gradients are those of the magnetic state, whose order, uneven filling of the orbitals or slight distortion can give a site a gradient or an asymmetry that the structure's symmetry forbids. Where it makes a site's atoms differ, the largest is given. An NQR line leaves out the hyperfine field of that order, which would split it.", "The remaining notes are on the crystal's structure and ground state.", "r²SCAN puts Eu's filled 4f levels too high, which narrows the gap of a compound of divalent Eu or closes it, and its volume can be 5% too small.", "A non-collinear magnetic order, of which none was calculated, may be lower.", "r²SCAN can choose the wrong magnetic order in a metal."], "caution": "Some of these results are doubtful; see the notes after them.", "structure": {"cell": {"a": 4.517, "c": 18.171}, "sites": [["Eu", "2a", 0, 0, 0], ["Eu", "2b", 0, 0, 0.25], ["Ga", "4f", "1/3", "2/3", 0.1624], ["Sn", "4f", "1/3", "2/3", 0.6155]], "relaxed_in": "r²SCAN", "starting_structure": "a measured one from the Crystallography Open Database"}, "values": {"sites": {"Eu1": {"Vzz_1e21_V_per_m2": 3.26, "asymmetry": 0.03, "isotope": "151Eu", "quadrupole_coupling_size_MHz": 71.1, "highest_NQR_line_MHz": 21.3}, "Eu2": {"Vzz_1e21_V_per_m2": 4.23, "asymmetry": 0.0, "isotope": "151Eu", "quadrupole_coupling_size_MHz": 92.5, "highest_NQR_line_MHz": 27.7}, "Ga": {"Vzz_1e21_V_per_m2": 4.18, "asymmetry": 0.01, "Vzz_axis": "along c", "isotope": "69Ga", "quadrupole_coupling_size_MHz": 17.3, "highest_NQR_line_MHz": 8.64}, "Sn": {"Vzz_1e21_V_per_m2": -8.74, "asymmetry": 0.01}}}, "ground_state": {"method": "r²SCAN", "program": "dft", "energy_above_hull_meV_per_atom": 0, "magnetic_order": "antiferromagnetic", "kind_of_order_is_decided_in_this_method": false}, "notes_on_the_results": {"notes": ["Among the atoms of Ga, Vzz lies along 2 different directions.", "By Löwdin's projections, Ga's p orbital along the axis of Vzz holds 0.67 electrons, and the two across it 0.73 each on average. These counts move charge from anions to cations, so they compare only between sites with like neighbours, and to about 0.03 electron. In our tests an imbalance of under 0.2 electron followed the gradient poorly.", "At Eu1, Eu2 and Sn, a coarser mesh of k-points may change the gradient by up to a quarter, or by 0.04 × 10²¹ V/m² where it is small.", "The remaining notes are on the crystal's structure and ground state.", "The magnetic order is undecided, since the lowest states are too close to rank with confidence.", "Spin–orbit coupling takes the ground state's density of states at the Fermi level from 0.22 to 0.34 per eV per atom."]}, "run_times": {"this_property": ["r²SCAN single point with electric field gradients, 2 runs (24 atoms, spin-polarised): 4.2 min (140 k-points) and 6.3 min (294 k-points) on 16 vCPUs (AMD EPYC).", "r²SCAN single point (24 atoms, 216 k-points, spin-polarised): 8.0 min on 16 vCPUs (AMD EPYC).", "Together these used 4.9 vCPU-hours."]}}